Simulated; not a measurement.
{"formula": "YBiO3", "space_group": "R3c", "property": "spin–orbit splittings at the band edges", "method": {"name": "r²SCAN with spin–orbit coupling", "program": "dft", "known_error": "In our tests on 11 semiconductors with no atom heavier than tellurium, r²SCAN's split-off energies were typically 5% under the measured ones (in Carrier and Wei, arXiv:cond-mat/0403409), while its gaps are usually too narrow, and its spin splittings have had only one test against measurement (Sakano et al., arXiv:1205.3005)."}, "notes": ["The bands, and so the gap, were made self-consistent with spin–orbit coupling, with no atom moved.", "Coordinates of k are in the reciprocal axes of the conventional cell.", "The remaining notes are on the crystal's structure and ground state.", "With spin–orbit coupling a gap in r²SCAN is usually too narrow, so it needn't be nearer the real one than the gap without."], "caution": "The crystal's structure or ground state is in some doubt; see the notes after the results.", "structure": {"cell": {"a": 6.054, "c": 15.024}, "sites": [["Y", "6a", 0, 0, 0], ["Bi", "6a", 0, 0, 0.2119], ["O", "18b", 0.0463, 0.2907, 0.1118]], "relaxed_in": "r²SCAN", "starting_structure": "a calculated one from the Materials Project"}, "values": {"r²SCAN_gap_without_the_coupling_eV": 3.59, "r²SCAN_gap_with_the_coupling_eV": 3.13, "valence_top_at": "near k = (0, 0.02, 1.48)", "conduction_bottom_at": "near k = (0.14, 0.43, 1)", "valence_spin_splitting_meV": 0, "conduction_spin_splitting_meV": 310, "conduction_spin_splitting_coefficient_α_eV_Å": 1.2}, "measured": ["Measured on YBiO3 (defective fluorite-type cubic, Fm-3m): smallest direct gap 3.6 eV (film, spectroscopic ellipsometry and optical transmission)."], "ground_state": {"method": "r²SCAN", "program": "dft", "energy_above_hull_meV_per_atom": 65, "magnetic_order": "none"}, "notes_on_the_results": {"notes": ["Without the coupling, the conduction edge at the zone-boundary point k = (0, 0.5, 1) has three levels within 1.10 eV. With it, the second pair of levels there lies 664 meV higher than the first, and the third 1.71 eV higher. The closest fit to one threefold level has a split-off energy of 1.16 eV, with the reverse of the coupling's sign in p orbitals. That doesn't count as a value, since levels so far apart may be unrelated, and fit by chance.", "Without the coupling, the valence edge isn't a threefold level that lies clear of the other bands, so it gets no split-off energy.", "Spins at the valence edge: the band's two branches lie within 1 meV of each other. At the zone-boundary point k = (0, 0, 1.5) the level is fourfold, or nearly, so no one Rashba coefficient describes it.", "Spins at the conduction edge: the band's two branches lie 309 meV apart. The edge lies 0.141 Å⁻¹ from the zone-boundary point k = (0, 0.5, 1), where time reversal makes them meet, and 84 meV lower than the band there. Near that point they part by 2αk, with a linear coefficient α of 1.16 eV Å along [1 0 0], 0.17 roughly along [1 2 3], and next to nothing at right angles to both. The spins keep mostly to one axis, roughly along [0 0 1]. Their component along it makes up 98% of their squared length, with each direction of k weighted by its splitting squared.", "The remaining notes are on the crystal's structure and ground state.", "Another structure of this formula, one built by analogy in space group C2/c, lies 14 meV per atom below the crystal.", "Without spin–orbit coupling, a wide gap in r²SCAN of an oxide of Bi is typically within about 10% of the measured edge of absorption."]}, "run_times": {"this_property": ["r²SCAN+SOC single point with band energies (10 atoms, 4×4×4 k-mesh, with a search for the band edges): 80 s on 16 vCPUs (Intel Xeon)."]}}